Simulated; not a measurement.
{"formula": "Ti2Co2Pd", "space_group": "P4/mbm", "property": "magnetic ordering temperature, exchange couplings and magnons", "method": {"name": "r²SCAN linear response, with a classical Monte Carlo", "program": "The DFT code and UppASD 6.0.2"}, "notes": ["The spins are turned slightly, with all the electrons free to relax, and the energy is mapped on E = −Σ J e·e over pairs of unit vectors, so a positive J favours parallel spins.", "The Curie–Weiss temperature is much rougher than an ordering temperature, and can have the wrong sign where couplings compete.", "A coupling's neighbours are the number of such pairs that an atom of its first site has, on average.", "The remaining notes are on the crystal's structure and ground state.", "r²SCAN puts the magnetic metals Cr, Fe and Co too low in energy beside many of their compounds, so one that has been made can seem unstable, most of all where that element is among its competing phases.", "r²SCAN can give a metal moments that are too large, or that the real one lacks, and can choose the wrong order."], "caution": "Some of these results are doubtful; see the notes after them.", "structure": {"cell": {"a": 6.768, "c": 2.958}, "sites": [["Ti", "4g", 0.1772, 0.6772, 0], ["Co", "4h", 0.378, 0.878, 0.5], ["Pd", "2b", 0, 0, 0.5]], "relaxed_in": "r²SCAN", "starting_structure": "a calculated one from the Alexandria database"}, "values": {"neel_temperature_K": null, "mean_field_temperature_K": 600, "curie_weiss_temperature_K": 532, "model_keeps_the_order": true, "magnon_bandwidth_meV": 591, "fastest_magnon_speed_km_per_s": 42, "mean_spins_by_hirshfeld_partitioning_μB": {"Co": 0.97}, "chief_couplings": [{"pair": "Co–Co", "distance_Å": 2.34, "neighbours": 1, "spins": "parallel", "J_meV": 86.1}, {"pair": "Co–Co", "distance_Å": 2.96, "neighbours": 2, "spins": "parallel", "J_meV": 20.8}, {"pair": "Co–Co", "distance_Å": 3.77, "neighbours": 2, "spins": "parallel", "J_meV": -6.4}, {"pair": "Co–Co", "distance_Å": 3.8, "neighbours": 4, "spins": "opposed", "J_meV": 1.4}, {"pair": "Co–Co", "distance_Å": 4.82, "neighbours": 8, "spins": "opposed", "J_meV": -1.7}, {"pair": "Co–Co", "distance_Å": 5.92, "neighbours": 2, "spins": "parallel", "J_meV": 9.8}]}, "ground_state": {"method": "r²SCAN", "program": "dft", "energy_above_hull_meV_per_atom": 126, "magnetic_order": "antiferromagnetic"}, "notes_on_the_results": {"notes": ["In this calculation it is a metal. The spins of Co are given the atoms' own moments, by Hirshfeld's partitioning, since the DFT code's figure for the moment that turns with each is much smaller, or of the other sign. The magnons depend on that choice, and are rough.", "All of one atom's couplings add up to: Co +155 meV. In such a sum each counts as positive where it favours this order. The model fades them out between 12 and 24 Å, and each sum is of the faded ones, though the chief couplings are given whole. In the model, parallel spins lie 8.8 meV per spin above this order, with the structure held.", "In the model this order is stable against every small turn, so no spiral, canting or other order lies lower.", "In a classical Monte Carlo (UppASD) it orders at 297 K, against 600 K in mean field. Its couplings of over a twentieth of the strongest join the spins only into chains. The Monte Carlo's figure then rests on what little holds the order together, and on the shape of the sample that was simulated, so it isn't given as a value. Whether and where the real crystal orders would also depend on quantum fluctuations and on the anisotropy, which is left out.", "The magnons are from linear spin-wave theory without anisotropy. The long waves' speed in the slowest direction couldn't be settled. The higher magnons would be broadened by the electrons' spin flips. The model holds these small moments at a fixed size, so its magnons may be far off.", "The response is on a k-mesh of 768 points, with a smearing of 0.1 eV.", "A metal's distant couplings converge slowly. In our test on 142 metals of up to 16 atoms, by the force theorem, a k-mesh 1.5 times as fine, with the couplings faded out by 36 Å, changed the mean-field temperature by a median 1%. It changed those stiffnesses and magnon speeds that we would give as values by a median 3%, and one in ten by over 14%, and it reversed the order's stability against small turns in 9 of the metals."]}, "run_times": {"this_property": ["r²SCAN single point (10 atoms, 108 k-points, spin-polarised, light settings): 11 s on 4 vCPUs (Intel Xeon).", "r²SCAN single point with exchange couplings (10 atoms, 768 k-points, spin-polarised): 8.7 min on 16 vCPUs (Intel Xeon).", "UppASD, classical Heisenberg Monte Carlo temperature scan with the model's ground state and spin waves (4 spins and 3,406 couplings per cell, supercells of some thousands of spins): 4.8 min on 4 vCPUs (AMD EPYC).", "Together these used 2.7 vCPU-hours."]}}